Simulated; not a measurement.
{"formula": "Sr5Al6", "space_group": "P-6m2", "property": "Bader charges", "method": {"name": "r²SCAN, with Bader's analysis of the density", "program": "our DFT code", "known_error": "In our tests on over 100 crystals, our DFT code's and VASP's mean charges of an element differed by 0.01 e in the median, and by about 0.3 e at most, in perchlorates, where our DFT code's match a calculation with all the electrons."}, "notes": ["Sites are numbered by element in the order of the structure's list, and are given only where an element's atoms differ by 0.05 e or more.", "A Bader charge is not an oxidation state: in a salt it's usually smaller, and in an alloy it also counts how the atoms share the space.", "Our own script averages the atoms' charges, and gives any maximum of the density on a bond between two like atoms of a non-metal or metalloid to those atoms.", "Electrons between the atoms, as in an electride, count as an atom's unless the density has a maximum there."], "structure": {"cell": {"a": 5.836, "c": 10.794}, "sites": [["Sr", "1a", 0, 0, 0], ["Sr", "2h", "1/3", "2/3", 0.3267], ["Sr", "2i", "2/3", "1/3", 0.192], ["Al", "1c", "1/3", "2/3", 0], ["Al", "2g", 0, 0, 0.3074], ["Al", "3k", 0.8274, 0.1726, 0.5]], "relaxed_in": "r²SCAN", "starting_structure": "a calculated one from the Alexandria database"}, "values": {"mean_charges_e": {"Sr": 1.22, "Al": -1.02}, "charges_of_unlike_sites_e": {"Al1": -2.21, "Al2": -1.1, "Al3": -0.56}, "mean_basin_volumes_Å3": {"Sr": 22.7, "Al": 34.2}}, "ground_state": {"method": "r²SCAN", "program": "our DFT code", "energy_above_hull_meV_per_atom": 20, "magnetic_order": "none"}, "run_times": {"this_property": ["Our DFT code, r²SCAN single point with Bader charges (11 atoms, 405 k-points): 32 s on 4 vCPUs (AMD EPYC)."]}}